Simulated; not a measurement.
{"step": "N• + H₂ → N–H + H", "site": "a dangling bond on N, backed by two Si", "place": "3.0 Å into the amorphous Si₃N₄ from interface 1, Si(001) under Si₃N₄", "stack": "Si₃N₄ on Si(001)", "series": ["the step X• + H₂ → X–H + H (X is the site's own atom), at the dangling bonds in a stack of Si₃N₄ on Si(001)"], "model": "The clean cell has 253 atoms and is 11.5 × 11.5 Å in the plane. It repeats 19 Å of Si and 10 Å of amorphous Si₃N₄, with no vacuum. In the plane the Si has r²SCAN's lattice constant (a = 5.444 Å). The film is one small network of about 2.9 g/cm³, which stands in for the glass. 12% of its atoms are H, which its band edges and permittivity leave out. The channel's atoms with one, two and three bonds to N number 1, 6 and 2 at interface 1, and 2, 5 and 3 at interface 2. The cell has one twofold N atom and one fourfold N atom. The cell is one of 48 networks that were annealed by switching bonds under a model of springs, with 18 H atoms on chosen sorts of site. The learned potential PET-MAD relaxed the lowest, and r²SCAN chose among eight for a low energy, a clean gap, a small field in the channel and a usual density. The cell was aged until 47 anneals and pushes with PET-MAD proposed nothing that r²SCAN put 0.01 eV lower. r²SCAN then relaxed its atoms and its period. A real interface has many local structures, and this is only one.", "method": "Plane-wave PAW DFT in our DFT code, with waves that fade out about a cutoff of 510 eV and end at 561, the one k-point (¼, ¼, ¼) and 0.01 eV of Gaussian smearing. A model of springs sketched routes for this step, with its possible partners and the sides from which they meet. PET-MAD and another learned potential followed those, and proposed 4 routes. The meta-GGA r²SCAN took a single point at each one's top, and relaxed the ends of each, with all atoms free in a fixed lattice. It ran a climbing-image nudged elastic band of five inner images on 2 of them, and the one with about the lowest top is given, with a preference for the named bonds and for low ends. That path dipped under an end, so it was run again from the dip. The screened hybrid HSE06 then relaxed that route's ends and band again. The values in the double range-separated hybrid HISS and the long-range corrected hybrid LC-ωPBE are single points on HSE06's structures. The values in r²SCAN+rVV10 and the GGA RPBE are single points on r²SCAN's structures. The periodic images of each stage's fitted dipole are removed by this study's own model of layered dielectrics. Every functional's start, top and end were solved with a search for lower electronic states. This is one step at one site of one model, and another mechanism can be lower. The energies have no vibrations, tunnelling or temperature.", "known_errors": "Against 10 measured activation energies of H₂'s reaction with dangling bonds and of the H's loss, with zero-point terms, HSE06 was 0.35 eV off on average (16% of their size). That missed our marks, but beat predicting no change between like cases. The others' mean misses were: HISS 0.36 eV (17%), r²SCAN 0.39 eV (18%). At the Si and Ge of a channel, its barriers counted from H₂ in the gas were on average 0.33 eV too low (21%), and its energies to free an H atom 0.48 eV too high (18%). Some of the measured barriers count from H₂ dissolved in the oxide, which could move that first error by 0.1 eV (6%) either way. Those are all in Si, SiGe, SiC or SiO₂, and no other material's, passivant's or step's energy was checked. In 162 cases drawn at random, a wider search from another seed found a top over 0.1 eV lower in r²SCAN for 11, by up to 1.05 eV (65% of its barrier). In 124 cases, VASP's r²SCAN barrier on the same structures differed by 0.01 eV on average (0.9%). A site alone was relaxed once from the clean stack's structure, with no search for lower forms. ", "notes": ["In HSE06 and r²SCAN the H that is given off ends bonded to Si118, and not as a free atom.", "In HSE06 and r²SCAN the program warned that an end may lie above its minimum, which would make the barrier from it too low.", "In HSE06 the path passes a well of at least 0.21 eV, so it is more than one step, and only one of its tops was climbed.", "In HSE06 the path dips at least 0.21 eV under its end on that side of the top, so the barrier from that dip is higher.", "An H lies between its bonds at only one of HSE06's and r²SCAN's tops. So r²SCAN's zero-point terms may not suit the hybrids' barriers, and neither the hybrids' rates nor an isotope ratio is given.", "In HSE06, HISS, r²SCAN, r²SCAN+rVV10 and RPBE the start has a hole in the stack's own bands, or on atoms further from the site. Its energy then may depend on this thin cell, so no barrier or reaction energy uses it.", "In LC-ωPBE the start has spin or a change of bonds elsewhere in the stack. Its energy then depends on this thin cell, so no barrier or reaction energy uses it.", "In LC-ωPBE the top has spin or a change of bonds elsewhere in the stack. Its energy then depends on this thin cell, so no barrier or reaction energy uses it."], "conventions": "The reaction energy is the end's less the start's. Each is this route's own local minimum, with the reactants or the products side by side, and their lowest form can lie well under it. Atoms keep their numbers in the clean stack, but for added ones and the site's own H, which follow those, and z runs across the layers. Each near atom is given in one periodic image, so a bond may cross the cell's edge. An IAO charge is an atom's charge in our DFT code's intrinsic atomic orbitals.", "bonds_in_HSE06": {"broken": ["H254–H255"], "formed": ["Si118–H255", "N143–H254"]}, "reverse_barrier_eV": {"HSE06": 1.21, "HISS": 1.29, "r²SCAN": 1.07, "r²SCAN+rVV10": 1.05, "RPBE": 1.09}, "eV over the neutral dangling bond alone and H₂ in the gas": {"top": {"HSE06": 0.67, "HISS": 0.73}, "end": {"HSE06": -0.54, "HISS": -0.56, "LC-ωPBE": -0.53}}, "eV over the neutral passivated site alone and a free H atom": {"top": {"HSE06": 0.84, "HISS": 1.0, "r²SCAN": 0.53, "r²SCAN+rVV10": 0.45, "RPBE": 0.71}, "end": {"HSE06": -0.37, "HISS": -0.29, "LC-ωPBE": -0.22, "r²SCAN": -0.54, "r²SCAN+rVV10": -0.6, "RPBE": -0.38}}, "reaction_energy_between_the_separated_parts_eV": {"HSE06": -0.17, "HISS": -0.27, "LC-ωPBE": -0.32}, "paths": {"HSE06": {"distance_along_it_angstrom": [0.0, 0.31, 1.58, 3.45, 5.39, 6.66, 8.53], "uncorrected_energy_eV": [0.0, 0.11, -0.41, -0.42, -0.8, -1.31, -1.09], "lengths_angstrom": {"Si118–H255": [4.37, 4.44, 4.09, 3.1, 2.07, 2.71, 1.6], "N143–H254": [2.03, 2.04, 1.02, 1.01, 1.01, 1.01, 1.01], "H254–H255": [0.75, 0.75, 1.48, 2.0, 3.83, 4.4, 4.45]}}, "r²SCAN": {"distance_along_it_angstrom": [0.0, 1.24, 2.08, 3.68, 5.53, 5.8, 7.16], "uncorrected_energy_eV": [0.0, 0.31, -0.03, -0.13, -0.71, -0.76, -0.76], "lengths_angstrom": {"Si118–H255": [4.38, 4.19, 3.62, 2.72, 2.3, 2.41, 1.61], "N143–H254": [2.04, 1.39, 1.03, 1.01, 1.01, 1.01, 1.01], "H254–H255": [0.75, 0.85, 1.45, 2.45, 4.15, 4.18, 4.45]}}}, "hydrogen's_vibrations_in_r²SCAN": {"moving_atoms_with_all_others_held": ["H254", "H255"], "harmonic_modes_per_cm": {"start": [341, 544, 627, 688, 715, 4254], "top": ["896i", 310, 526, 923, 989, 2280], "end": [646, 648, 966, 982, 1354, 3404], "H₂ in the gas": [4437]}, "zero_point_energy_to_add_eV": {"barrier": {"H": -0.133, "D": -0.094}, "top_over_H₂_in_the_gas": {"H": 0.04, "D": 0.03}, "reverse_barrier": {"H": -0.184, "D": -0.13}, "reaction_energy": {"H": 0.052, "D": 0.036}}}, "rates": {"about": "Estimates as (kT/h) exp(−barrier/kT), with any zero-point term above, and with no entropy or tunnelling. They are for atoms that already lie as at that end, so the supply of a reactant isn't in them. A barrier under 0.15 eV has none, nor has a path with no top between its ends, or an end that is held or that lies over a dip. The isotope ratio is from the harmonic partition functions of the modes above. An error of 0.1 eV is a factor of 18 at 125 °C, and of 6 at 400 °C.", "reverse at 125 °C": {"log10_per_second": {"r²SCAN": 1.7, "r²SCAN+rVV10": 2.0, "RPBE": 1.5}, "spread_in_decades": 0.5}, "reverse at 400 °C": {"log10_per_second": {"r²SCAN": 6.5, "r²SCAN+rVV10": 6.7, "RPBE": 6.4}, "spread_in_decades": 0.3}}, "electrons_in_HSE06": {"gap of Si, eV": 1.13, "start": {"iao_charges": {"H254": 0.04, "H255": -0.06, "N143": -1.19}, "hirshfeld_spins": {"Si16": 0.02, "Si90": 0.02, "Si108": 0.02, "Si103": 0.02}}, "top": {"iao_charges": {"H254": 0.02, "H255": -0.03, "N143": -1.04}, "hirshfeld_spins": {"N143": 0.29, "N224": 0.05}, "localised orbitals over the valence edge of Si": [{"eV": -0.14, "spin": "down", "filling": 0.97, "largest_shares": {"N143": 0.28, "N224": 0.04}}, {"eV": -0.11, "spin": "down", "filling": 0.03, "largest_shares": {"N143": 0.26, "N224": 0.05}}]}, "end": {"iao_charges": {"H254": 0.32, "H255": -0.12, "N143": -1.05}, "hirshfeld_spins": {"Si116": 0.25, "Si118": 0.15, "H255": 0.14, "Si101": 0.12}, "localised orbitals over the valence edge of Si": [{"eV": 1.33, "spin": "down", "filling": 0.0, "largest_shares": {"Si116": 0.17, "H255": 0.15, "Si101": 0.11, "Si118": 0.06}}]}}, "ends_in_HSE06": {"start": [{"atom": "H254", "bonds_angstrom": {"H255": 0.749}}, {"atom": "H255", "bonds_angstrom": {"H254": 0.749}}, {"atom": "N143", "bonds_angstrom": {"Si166": 1.642, "Si163": 1.661}, "bond_angles_degrees": [101.6]}], "end": [{"atom": "H254", "bonds_angstrom": {"N143": 1.01}}, {"atom": "H255", "bonds_angstrom": {"Si118": 1.596}}, {"atom": "N143", "bonds_angstrom": {"H254": 1.01, "Si166": 1.702, "Si163": 1.727}, "bond_angles_degrees": [103.3, 115.8, 116.1]}]}, "near_atoms_in_HSE06_angstrom": {"start": {"H255": [0.11, 0.01, 0.01], "H254": [-0.09, -0.55, -0.44], "H150": [-0.87, 1.3, -1.23], "N149": [-0.31, 2.11, -0.98], "N236": [0.13, -0.93, 2.32], "N216": [2.41, -0.81, 0.82], "Si159": [1.42, 2.0, -1.03], "N143": [-1.11, -2.25, -0.92], "N209": [2.39, 0.55, -1.62], "Si153": [2.67, -1.07, -0.93], "N234": [1.5, -2.15, -1.55], "Si179": [1.48, -1.88, 1.87], "Si166": [-2.53, -1.6, -0.42], "N231": [-2.73, -0.07, -1.43], "N232": [-2.69, -1.28, 1.29], "H128": [-0.46, -0.32, -3.53], "Si193": [1.29, -3.56, -0.61], "Si163": [-1.54, -2.92, -2.37], "N227": [1.86, 2.86, -2.49], "Si118": [2.93, 1.5, -2.98], "H152": [-0.26, 2.87, -3.64], "N222": [-0.27, -2.9, -3.68], "N245": [-2.9, -2.13, -3.18], "N230": [-3.89, -2.86, -0.8], "N224": [-1.88, -4.56, -1.99], "Si111": [-1.01, 1.3, -5.15], "Si116": [2.83, 1.1, -5.3], "Si107": [0.87, 0.65, -6.46], "H119": [2.7, 2.59, -5.5]}, "top, those over 0.1 Å from the start": {"H255": [0.0, 0.0, 0.0], "H150": [-0.84, 1.37, -1.4], "H152": [-0.17, 2.88, -3.69]}, "end, those over 0.1 Å from the start": {"H255": [1.64, 1.17, -3.99], "H254": [-0.41, -1.42, -1.0], "H150": [-0.81, 1.42, -1.5], "N149": [-0.32, 2.01, -0.83], "Si159": [1.41, 2.03, -0.93], "N143": [-1.15, -2.1, -0.94], "Si166": [-2.65, -1.51, -0.4], "H128": [-0.55, -0.55, -3.78], "Si193": [1.38, -3.62, -0.61], "N227": [1.84, 2.96, -2.34], "Si118": [2.79, 1.54, -2.94], "H152": [-0.14, 2.89, -3.67], "N224": [-1.82, -4.51, -1.9], "Si116": [2.91, 1.03, -5.39]}}, "other_routes_in_r²SCAN": ["Its top lies 0.00 eV over the given one's.", "Its end relaxed to quite another structure."], "run_times": ["r²SCAN relaxation in our DFT code (253 atoms): 48 s on 16 vCPUs (AMD EPYC).", "r²SCAN single point with a search for lower states in our DFT code (253 atoms): 81 s on 16 vCPUs (AMD EPYC).", "sketches of the reaction's routes from a model of springs: 3 s on 2 vCPUs (Intel Xeon).", "searches for saddles and their ends with a learned potential, and not DFT (254 atoms): 70 s on one shared H100.", "r²SCAN single point in our DFT code, 4 runs (254 atoms): 93 to 144 s each on 16 vCPUs (AMD EPYC 9755, Intel Xeon 6975P-C).", "r²SCAN relaxation of a reaction's end in our DFT code, 8 runs (254 atoms): 281 to 832 s each on 16 vCPUs (AMD EPYC 9755, Intel Xeon).", "search of the reaction's routes with the learned potential PET-MAD (254 atoms): 817 s on 16 vCPUs (Intel Xeon).", "r²SCAN elastic band in our DFT code, 2 runs (254 atoms): 3,133 to 16,397 s each on 16 vCPUs (AMD EPYC 9R45, Intel Xeon).", "r²SCAN relaxation of a reaction's end in our DFT code, 3 runs (252 to 254 atoms): 13 to 36 s each on one H100.", "r²SCAN elastic band in our DFT code (254 atoms): 149 s on one H100.", "r²SCAN single point with a search for lower states in our DFT code, 4 runs (252 to 254 atoms): 11 to 14 s each on one H100.", "HSE06 relaxation in our DFT code (253 atoms): 280 s on 16 vCPUs (AMD EPYC).", "HSE06 single point with a search for lower states in our DFT code (253 atoms): 389 s on 32 vCPUs (AMD EPYC).", "HSE06 relaxation of a reaction's end in our DFT code, 3 runs (252 to 254 atoms): 22 to 44 s each on one H100.", "HSE06 elastic band in our DFT code (254 atoms): 781 s on one H100.", "HSE06 single point with a search for lower states in our DFT code, 4 runs (252 to 254 atoms): 34 to 80 s each on one H100.", "HISS single point with a search for lower states in our DFT code, 4 runs (252 to 254 atoms): 48 to 166 s each on one H100.", "HISS single point with a search for lower states in our DFT code (253 atoms): 376 s on 32 vCPUs (AMD EPYC).", "RPBE single point with a search for lower states in our DFT code, 4 runs (252 to 254 atoms): 11 to 25 s each on one H100.", "RPBE single point with a search for lower states in our DFT code (253 atoms): 102 s on 16 vCPUs (AMD EPYC).", "r²SCAN+rVV10 single point with a search for lower states in our DFT code, 4 runs (252 to 254 atoms): 13 to 16 s each on one H100.", "r²SCAN+rVV10 single point with a search for lower states in our DFT code (253 atoms): 123 s on 16 vCPUs (AMD EPYC).", "LC-ωPBE single point with a search for lower states in our DFT code, 4 runs (252 to 254 atoms): 70 to 214 s each on one H100.", "LC-ωPBE single point with a search for lower states in our DFT code (253 atoms): 68 s on one H200.", "r²SCAN displacements of hydrogen in our DFT code, 3 runs (254 atoms): 736 to 1,278 s each on 16 vCPUs (Intel Xeon)."]}